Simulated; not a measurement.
{"formula": "BaPtZn", "space_group": "P6_3/mmc", "property": "plasma frequency and Fermi velocity", "method": {"name": "r²SCAN", "program": "The DFT code and BoltzTraP2 26.3.1", "known_error": "In our tests on 28 metals, its plasma frequencies missed the measured ones by 13% in the median and were mostly too high, most of all in the magnets Fe and FeSn, at 1.7 and 2.6 times the measured."}, "notes": ["BoltzTraP2 interpolated the bands from 4650 irreducible k-points. The sums over the Fermi surface are at 300 K, without spin–orbit coupling. The plasma frequency is Drude's, unscreened. All electrons are taken to have one mean free path λ, which isn't calculated. Correlations that make electrons heavier are left out."], "structure": {"cell": {"a": 4.437, "c": 9.171}, "sites": [["Ba", "2a", 0, 0, 0], ["Pt", "2c", "1/3", "2/3", 0.25], ["Zn", "2d", "1/3", "2/3", 0.75]], "relaxed_in": "r²SCAN", "starting_structure": "a calculated one from the Open Quantum Materials Database"}, "values": {"plasma_frequency_eV": 4.06, "rms_fermi_velocity_1e5_m_per_s": 6.9, "resistivity_times_mean_free_path_1e-16_ohm_m2": 21.8, "lowest_plasma_frequency_eV": 3.4, "highest_plasma_frequency_eV": 4.36, "resistivity_times_mean_free_path_along_best_axis_1e-16_ohm_m2": 19.5, "resistivity_times_mean_free_path_along_worst_axis_1e-16_ohm_m2": 28.8}, "ground_state": {"method": "r²SCAN", "program": "dft", "energy_above_hull_meV_per_atom": 0, "magnetic_order": "none"}, "notes_on_the_results": {"notes": ["The plasma frequency is 4.36 eV in the ab plane and 3.40 along c, with a root mean square of 4.06. On their own k-mesh, these sums have 0.35 states per eV and atom at the Fermi level.", "The resistivity times λ is 19.5 × 10⁻¹⁶ Ω m² in the ab plane and 28.8 along c, with a harmonic mean of 21.8."]}, "run_times": {"this_property": ["r²SCAN single point with band energies, 2 runs (6 atoms, 405 k-points): 14 s (bands at 48 k-points) and 22 s (bands at 108 k-points) on 4 vCPUs (AMD EPYC).", "BoltzTraP2, band interpolation and Boltzmann transport, 5 runs (6 atoms, 4 bands): from 7 s (48 irreducible k-points) to 42 s (1,771 irreducible k-points) on 4 vCPUs (AMD EPYC), summing to 86 s.", "BoltzTraP2, band interpolation and Boltzmann transport (6 atoms, 4 bands, 4,650 irreducible k-points): 2.1 min on 32 vCPUs (AMD EPYC).", "r²SCAN single point with band energies, 11 runs (6 atoms, 405 k-points): from 7 s (bands at 288 k-points) to 23 s (bands at 1,550 k-points) on 16 vCPUs (AMD EPYC), summing to 2.5 min.", "Together these used 1.9 vCPU-hours."]}}